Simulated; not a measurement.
{"formula": "AgSeO3", "space_group": "P-1", "property": "orbital make-up of the electronic states", "method": {"name": "r²SCAN+rVV10, with Löwdin's projections of the states", "program": "our DFT code", "known_error": "In our tests on 61 crystals, our DFT code and VASP agreed within 0.05 eV on a centre and 1 point on a share nine times in ten, but another choice of orbitals often changes a share by 10 to 60% of itself, and typically moves a centre by 0.1 eV, or by 0.3 for an early metal's d and 0.7 for a metal's p."}, "notes": ["Our DFT code projects the states on free atoms' orbitals, made orthogonal by Löwdin's method, and our own script averages over energy, so counts and shares are approximate.", "A shell's centre is the mean energy of the middle 80% of its filled states, over all its element's atoms, and its marks are the means around their 10% and 90% points. Its count includes its share of the bonds, so a formally empty shell has one too.", "What a shell has below the lowest energy that is counted, as in the 2s bands of N, O and F, is left out, so its count can be short.", "Energies are from the valence-band top, and states are counted down to −12 eV. A shell may have gaps between its marks, so its centre is a mean and needn't be a level. Weight in a distant band can pull a mark far out, and the centre too.", "The shares of the highest filled and the lowest empty state are means over any states that are degenerate with them. Those within 0.3 eV can differ, since a flatter band nearby can outweigh that state.", "The rest of the states lies in shells that aren't named, such as most elements' outer s, or in no orbital, as between the atoms. Most metals' empty p shells aren't projected on, so their neighbours' counts and shares take in part of that weight.", "These states are calculated without spin–orbit coupling, which would split Se 4p.", "The remaining notes are on the crystal's structure and ground state.", "Without a U, the gap in r²SCAN+rVV10 of a compound with moments on an open d shell can be several times too narrow.", "r²SCAN+rVV10 can choose the wrong magnetic order, or give one to a crystal that really has none."], "caution": "The crystal's structure or ground state is in some doubt; see the notes after the results.", "structure": {"cell": {"a": 4.783, "b": 5.612, "c": 7.107, "alpha": 104.16, "beta": 95.91, "gamma": 116.21}, "sites": [["Ag", "2i", 0.1167, 0.254, 0.3923], ["Se", "2i", 0.2295, 0.7257, 0.2367], ["O", "2i", 0.0684, 0.1954, 0.7019], ["O", "2i", -0.0187, 0.6322, 0.8702], ["O", "2i", 0.3528, 0.7018, 0.4691]], "relaxed_in": "r²SCAN+rVV10", "starting_structure": "a calculated one from the Alexandria database"}, "values": {"filled_shells": {"Ag 4d": {"electrons_per_atom": 9.5, "centre_eV": -2.81, "lower_mark_eV": -5.0, "upper_mark_eV": -1.0}, "Se 4p": {"electrons_per_atom": 2.1, "centre_eV": -5.12, "lower_mark_eV": -7.0, "upper_mark_eV": -1.6}, "O 2p": {"electrons_per_atom": 4.9, "centre_eV": -3.34, "lower_mark_eV": -6.6, "upper_mark_eV": -0.8}}, "shares_within_0.3_eV_of_the_valence_band_top_percent": {"O 2p": 59, "Ag 4d": 35, "Se 4p": 2, "the rest": 4}, "shares_within_0.3_eV_of_the_conduction_band_bottom_percent": {"O 2p": 53, "Ag 4d": 41, "Se 4p": 2, "the rest": 4}, "shares_of_the_highest_filled_state_percent": {"O 2p": 60, "Ag 4d": 33, "Se 4p": 3, "the rest": 5}, "shares_of_the_lowest_empty_state_percent": {"O 2p": 49, "Ag 4d": 43, "Se 4p": 4, "the rest": 4}}, "ground_state": {"method": "r²SCAN+rVV10", "program": "our DFT code", "energy_above_hull_meV_per_atom": 105, "magnetic_order": "antiferromagnetic"}, "notes_on_the_results": {"notes": ["The remaining notes are on the crystal's structure and ground state.", "The crystal's relaxation moved far from the starting structure.", "Another structure of this formula, one built by analogy in space group Pnma, lies 85 meV per atom below the crystal."]}, "run_times": {"this_property": ["Our DFT code, r²SCAN+rVV10 single point with density of states (10 atoms, 210 k-points, 1,404-point k-mesh for the density of states, spin-polarised): 2.3 min on 16 vCPUs (AMD EPYC)."]}}